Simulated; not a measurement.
{"formula": "Nb4N5", "space_group": "I4/m", "property": "surface energy and work function", "of": {"face": "(1 0 1)", "termination": "N, with Nb at 0.45 Å beneath it as cut"}, "method": {"name": "r²SCAN on a slab", "program": "dft", "known_error": "In our r²SCAN tests, work functions were 0.2 eV too low on average and up to 0.7 (37 faces of 16 crystals), and five elements' mean surface energies within 21% of measurement; compounds' are untested."}, "notes": ["The surface stress is rough: in our test on one face of a metal, it went from 0.8 to 1.9 N/m with the mesh and the thickness.", "The cut breaks 21.5 Nb–N (2.15 to 2.21 Å) and 21.5 Nb–Nb (2.96 to 3.17 Å) bonds per nm², for the two new faces together.", "The slab is bare and stoichiometric. A learned potential (PET-OMat) chose its cut and starting positions, from which r²SCAN relaxed it. A reconstruction may have been missed, and no other thickness was tried."], "values": {"surface_energy_J_per_m2": 1.89, "work_function_eV": 3.63, "tensile_surface_stress_averaged_over_directions_N_per_m": -1.1, "outer_atoms_move_out_from_slab_middle_A": {"N": -0.11}}, "structure": {"cell": {"a": 6.879, "c": 4.28}, "sites": [["Nb", "8h", 0.1051, 0.2837, 0], ["N", "2a", 0, 0, 0], ["N", "8h", 0.1921, 0.5927, 0]], "relaxed_in": "r²SCAN", "starting_structure": "a measured one from the Crystallography Open Database", "slab": {"atoms": 27, "thickness_A": 10.9, "surface_cell": {"a": 5.31, "b": 5.31, "gamma": 80.7}}}, "ground_state": {"method": "r²SCAN", "program": "dft", "energy_above_hull_meV_per_atom": 26, "magnetic_order": "none"}, "run_times": {"this_property": ["The learned potential PET-OMat, first guess at the structure, which DFT may not use (9 atoms): 7 s on 4 vCPUs (AMD EPYC).", "The learned potential PET-OMat, screening and relaxations of candidate slabs, 3 runs (at most 112 atoms): from 48 s (1 face) to 2.6 min (14 faces) on 16 vCPUs (AMD EPYC), summing to 4.2 min.", "r²SCAN relaxation in a fixed cell, 3 runs (cell with vacuum): from 22 s (45 atoms, 36 k-points, 6 steps) to 44 s (27 atoms, 81 k-points, 6 steps) on 16 vCPUs (AMD EPYC), summing to 94 s.", "r²SCAN single point, 6 runs: from 24 s (9 atoms, 2,178 k-points) to 44 s (27 atoms, 169 k-points, cell with vacuum) on 16 vCPUs (AMD EPYC), summing to 3.3 min.", "Together these used 2.4 vCPU-hours.", "These runs were for 3 cuts of its faces together."]}}